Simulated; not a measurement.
{"formula": "HfS2", "space_group": "R-3m", "property": "surface energy and band edges", "of": {"face": "(0 0 0 1)", "termination": "S, with Hf at 1.44 Å beneath it as cut"}, "method": {"name": "r²SCAN+rVV10 on a slab, with HSE06 for the band edges that are marked so", "program": "dft", "known_error": "In our tests on ten faces, ionisation energies were on average 0.4 eV off in HSE06 and 0.8 in r²SCAN, and up to 1.1 and 1.7 too low (MgO), and seven faces' affinities 0.3 and 0.4 eV off on average, and up to 0.9 and 1.2; the surface energy is untested."}, "notes": ["Layers, chains or molecules can stay where the learned potential left them, with forces under the limit, so the outer atoms' moves are unsure.", "The cut breaks no bond between nearest neighbours.", "The slab is bare and stoichiometric. A learned potential (PET-OMat) chose its cut and starting positions, from which r²SCAN+rVV10 relaxed it, with its middle held. A reconstruction may have been missed.", "The values leave out spin–orbit coupling.", "The remaining notes are on the crystal's structure and ground state.", "The gap in r²SCAN+rVV10 is typically 20 to 30% too narrow, by our tests."], "caution": "The crystal's structure or ground state is in some doubt; see the notes after the results.", "structure": {"cell": {"a": 3.633, "c": 18.021}, "sites": [["Hf", "3a", 0, 0, 0], ["S", "6c", 0, 0, 0.2536]], "relaxed_in": "r²SCAN+rVV10", "starting_structure": "a calculated one from the Alexandria database", "slab": {"atoms": 12, "thickness_A": 24.0, "surface_cell": {"a": 3.63, "b": 3.63, "gamma": 120.0}}}, "values": {"surface_energy_J_per_m2": 0.14, "cleavage_energy_meV_per_A2": 17.5, "ionisation_energy_eV": 6.59, "electron_affinity_eV": 5.33, "ionisation_energy_hse06_eV": 6.92, "electron_affinity_hse06_eV": 5.15, "gap_at_face_eV": 1.26, "tensile_surface_stress_averaged_over_directions_N_per_m": -0.1, "outer_atoms_move_out_from_slab_middle_A": {"S": 0.0}}, "ground_state": {"method": "r²SCAN+rVV10", "program": "dft", "energy_above_hull_meV_per_atom": 7, "magnetic_order": "none"}, "notes_on_the_results": {"notes": ["The remaining notes are on the crystal's structure and ground state.", "The crystal lies 7 meV per atom above another structure of this formula, in space group P-3m1."]}, "run_times": {"this_property": ["The learned potential PET-OMat, first guess at the structure, which DFT may not use (3 atoms): 26 s on 4 vCPUs (AMD EPYC).", "The learned potential PET-OMat, screening and relaxations of candidate slabs (at most 128 atoms, 12 faces): 31 s on 16 vCPUs (Intel Xeon).", "r²SCAN+rVV10 relaxation in a fixed cell, 2 runs (25 k-points, cell with vacuum): 11 s (9 atoms, 3 steps) and 22 s (12 atoms, 2 steps) on 4 vCPUs (Intel Xeon).", "r²SCAN+rVV10 single point, 4 runs: from 9 s (3 atoms, 144 k-points) to 14 s (12 atoms, 36 k-points, cell with vacuum) on 4 vCPUs (Intel Xeon), summing to 46 s.", "r²SCAN+rVV10 single point with band energies, 3 runs: from 5 s (3 atoms, 108 k-points, bands at 1 k-point) to 29 s (12 atoms, 36 k-points, bands at 16 k-points, cell with vacuum) on 4 vCPUs (Intel Xeon), summing to 42 s.", "HSE06 single point with band energies (3 atoms, 256 k-points, bands at 3 k-points): 17 s on 16 vCPUs (AMD EPYC).", "HSE06 single point (9 atoms, 16 k-points, cell with vacuum): 19 s on 16 vCPUs (Intel Xeon).", "Together these used 28 vCPU-minutes."]}}